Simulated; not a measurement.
{"formula": "VAgSb", "space_group": "P4/nmm", "property": "orbital make-up of the electronic states", "method": {"name": "r²SCAN, with Löwdin's projections of the states", "program": "our DFT code", "known_error": "In our tests on 61 crystals, our DFT code and VASP agreed within 0.05 eV on a centre and 1 point on a share nine times in ten, but another choice of orbitals often changes a share by 10 to 60% of itself, and typically moves a centre by 0.1 eV, or by 0.3 for an early metal's d and 0.7 for a metal's p."}, "notes": ["Our DFT code projects the states on free atoms' orbitals, made orthogonal by Löwdin's method, and our own script averages over energy, so counts and shares are approximate.", "A shell's centre is the mean energy of the middle 80% of its filled states, over all its element's atoms, and its marks are the means around their 10% and 90% points. Its count includes its share of the bonds, so a formally empty shell has one too.", "Energies are from the Fermi level, and states are counted down to −12 eV, or −17 for V 3d, Sb 5s and Sb 5p. A shell may have gaps between its marks, so its centre is a mean and needn't be a level. Weight in a distant band can pull a mark far out, and the centre too.", "Densities of states are of both spins, and are converged to about 5%, except beside narrow peaks and in dips. Those at the Fermi level are averaged over about 0.1 eV, so beside a steep edge they take in its tail.", "The rest of the states lies in shells that aren't named, such as most elements' outer s, or in no orbital, as between the atoms. Most metals' empty p shells aren't projected on, so their neighbours' counts and shares take in part of that weight.", "These states are calculated without spin–orbit coupling, which would split Sb 5p.", "The remaining notes are on the crystal's structure and ground state.", "r²SCAN can give a metal moments that are too large, or that the real one lacks, and can choose the wrong order."], "structure": {"origin_choice": 2, "cell": {"a": 3.225, "c": 11.857}, "sites": [["V", "2c", 0.25, 0.25, 0.0534], ["Ag", "2c", 0.25, 0.25, 0.5701], ["Sb", "2c", 0.25, 0.25, 0.8079]], "relaxed_in": "r²SCAN", "starting_structure": "a calculated one from the Alexandria database"}, "values": {"filled_shells": {"V 3d": {"electrons_per_atom": 4.0, "centre_eV": -1.61, "lower_mark_eV": -3.9, "upper_mark_eV": -0.4}, "Ag 4d": {"electrons_per_atom": 9.9, "centre_eV": -4.34, "lower_mark_eV": -5.4, "upper_mark_eV": -3.2}, "Sb 5s": {"electrons_per_atom": 1.7, "centre_eV": -9.61, "lower_mark_eV": -11.7, "upper_mark_eV": -3.5}, "Sb 5p": {"electrons_per_atom": 3.5, "centre_eV": -3.57, "lower_mark_eV": -6.5, "upper_mark_eV": -1.1}}, "states_at_the_fermi_level_per_eV_per_atom": 0.45, "mean_states_per_eV_per_atom_in_ranges_from_the_fermi_level": {"−1.5 to 0 eV": 0.74, "−0.3 to 0 eV": 0.47, "0 to 0.3 eV": 0.36, "0 to 1.5 eV": 0.52}, "shares_at_the_fermi_level_percent": {"V 3d": 50, "Sb 5p": 23, "Sb 5s": 4, "Ag 4d": 3, "the rest": 20}, "states_at_the_fermi_level_per_eV_per_atom_of_its_element": {"V 3d": 0.67, "Ag 4d": 0.038, "Sb 5s": 0.055, "Sb 5p": 0.3}}, "ground_state": {"method": "r²SCAN", "program": "our DFT code", "energy_above_hull_meV_per_atom": 163, "magnetic_order": "antiferromagnetic"}, "notes_on_the_results": {"notes": ["Within 1.5 eV of the Fermi level the density of states, per eV and atom and averaged over about 0.1 eV, is highest (1.27) at −1.15 eV. It stays above half of that from −1.53 to −0.93 eV, which reaches beyond those 1.5 eV. Within 1.5 eV of the Fermi level it is lowest (0.25) at +0.85 eV."]}, "run_times": {"this_property": ["Our DFT code, r²SCAN single point with density of states (6 atoms, 363 k-points, 2,400-point k-mesh for the density of states, spin-polarised): 30 s on 16 vCPUs (AMD EPYC)."]}}